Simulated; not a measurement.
{"formula": "Hf6Fe5Ir", "space_group": "Cmmm", "property": "relaxed structure and formation energy", "method": {"name": "r²SCAN", "program": "our DFT code", "known_error": "On magnetic metals in our tests, it missed measured formation enthalpies by 0.08 eV per atom and volumes by 2% on average. Its competing phases and elements may have used any of our builds. Put on one zero, their energies agreed within 0.13 meV per atom in nine of ten, but about one magnetic run in fifty ended in another state."}, "notes": ["A learned potential took the relaxation's first steps, and DFT finished it. No distortion of lower symmetry was looked for, except any that an order of spins or orbitals brings, so the crystal may be unstable against one.", "The values with spin–orbit coupling rest on a further run, with no atom moved and the spins started along c. All the others leave it out. In our tests on six compounds, our DFT code and VASP differed by 0.01 eV per atom on average in the coupling's effect on the formation energy.", "The hull is built from a list of measured and predicted phases of these elements, in the same method. Most of those were relaxed by a learned potential and then loosely by DFT, which in a few left the potential's cell as it was.", "In our tests the cohesive energies of 22 transition metals missed by 0.4 eV per atom on average, and a compound carries its elements' errors in proportion.", "The states at the Fermi level are averaged over about 0.1 eV.", "A label such as Hf1 counts that element's sites, in the structure's order.", "The formation energy is relative to hcp Hf, ferromagnetic bcc Fe and fcc Ir.", "Our list of phases has no other structure of this formula, so none was compared.", "r²SCAN puts the magnetic metals Cr, Fe and Co too low in energy beside many of their compounds, so one that has been made can seem unstable, most of all where that element is among its competing phases. In our tests, the formation energies of CoSb, Co₂P, Zr₂Co, HfCo₂, FeGe, FeSi and Cr₃Si lay about 0.1 to 0.2 eV per atom above measured ones, but those of Pt's alloys with Cr or Fe (CrPt₃, FePt, FePt₃ and Fe₃Pt) lay about as far below.", "r²SCAN can give a metal moments that are too large, or that the real one lacks, and can choose the wrong order."], "caution": "Some of these results are doubtful; see the notes after them.", "values": {"formation_energy_eV_per_atom": -0.309, "energy_above_hull_meV_per_atom": 54, "cohesive_energy_eV_per_atom": 6.03, "band_gap_eV": 0.0, "states_at_fermi_level_per_eV_per_atom": 0.34, "unenhanced_sommerfeld_coefficient_mJ_per_K2_per_mol_of_atoms": 0.8, "density_g_per_cm3": 13.45, "volume_Å3_per_atom": 15.86, "magnetic_order": "antiferromagnetic", "kind_of_order_is_decided_in_this_method": true, "net_moment_μB_per_formula_unit": 0.0, "formation_energy_with_spin_orbit_eV_per_atom": -0.321, "band_gap_with_spin_orbit_eV": 0.0, "states_at_fermi_level_with_spin_orbit_per_eV_per_atom": 0.34, "dimensions_of_bonding": 3, "is_polar": false, "nearest_neighbours_Å": {"Hf–Fe": 2.71, "Hf–Ir": 2.76}, "neighbours": {"Hf1": "6 Fe (2 at 2.71, 2 at 2.72 and 2 at 2.76 Å), 2 Ir at 2.76 Å and 6 Hf (1 at 3.11, 4 at 3.18 and 1 at 3.26 Å)", "Hf2": "7 Fe at 2.71 to 2.76 Å, 1 Ir at 2.78 Å and 6 Hf at 3.11 to 3.22 Å", "Fe1": "8 Hf (4 at 2.72 and 4 at 2.76 Å), 4 Fe at 3.15 Å and 2 Ir at 3.18 Å", "Fe2": "8 Hf (4 at 2.71 and 4 at 2.73 Å) and 6 Fe (2 at 3.15, 2 at 3.17 and 2 at 3.18 Å)", "Fe3": "8 Hf (2 at 2.73, 4 at 2.75 and 2 at 2.76 Å), 2 Ir at 3.15 Å and 4 Fe (2 at 3.16 and 2 at 3.18 Å)", "Ir": "8 Hf (4 at 2.76 and 4 at 2.78 Å) and 6 Fe (4 at 3.15 and 2 at 3.18 Å)"}, "lowest_mixture_of_other_formulas": [{"formula": "HfFe2", "space_group": "Fd-3m", "share_of_atoms": 0.625, "formation_energy_eV_per_atom": -0.256, "structure_is_from": "the Materials Project"}, {"formula": "Hf2Ir", "space_group": "Pnma", "share_of_atoms": 0.25, "formation_energy_eV_per_atom": -0.812, "structure_is_from": "OQMD"}, {"formula": "Hf", "share_of_atoms": 0.125}], "energy_above_that_mixture_meV_per_atom": 54}, "structure": {"cell": {"a": 4.465, "b": 13.388, "c": 6.37}, "sites": [["Hf", "4k", 0, 0, 0.2439], ["Hf", "8n", 0, 0.3308, 0.2472], ["Fe", "2b", 0.5, 0, 0], ["Fe", "4i", 0, 0.166, 0], ["Fe", "4j", 0, 0.1664, 0.5], ["Ir", "2c", 0.5, 0, 0.5]], "relaxed_in": "r²SCAN", "before_relaxation": {"source": "a calculated one from the Alexandria database", "space_group": "Cmmm", "cell": {"a": 4.47, "b": 13.399, "c": 6.356}, "sites": [["Hf", "4k", 0, 0, 0.243], ["Hf", "8n", 0, 0.3305, 0.2472], ["Fe", "2b", 0.5, 0, 0], ["Fe", "4i", 0, 0.1661, 0], ["Fe", "4j", 0, 0.1668, 0.5], ["Ir", "2c", 0.5, 0, 0.5]]}}, "notes_on_the_results": {"notes": ["The relaxed crystal is itself among the listed phases, one from Alexandria.", "In its magnetic order, a distortion strains the crystal by up to 0.8%, which is averaged out in the structure that is given."]}, "run_times": {"relaxation_and_ground_state": ["The learned potential PET-OMat, first guess at the structure, which DFT may not use (12 atoms): 9 s on 4 vCPUs (AMD EPYC).", "Our DFT code, r²SCAN single point, 12 runs (12 atoms): from 22 s (216 k-points, light settings) to 3.1 min (216 k-points, spin-polarised, light settings) on 4 vCPUs (AMD EPYC), summing to 18 min.", "Our DFT code, r²SCAN single point, 32 runs (spin-polarised): from 13 s (12 atoms, 192 k-points, light settings) to 2.7 min (24 atoms, 135 k-points, light settings) on 16 vCPUs, summing to 31 min.", "Our DFT code, r²SCAN relaxation, 9 runs (spin-polarised): from 24 s (12 atoms, 200 k-points, 7 steps) to 3.1 min (24 atoms, 240 k-points, 4 steps) on 16 vCPUs (AMD EPYC), summing to 11 min.", "Our DFT code, r²SCAN single point, 3 runs (spin-polarised, light settings): from 29 s (12 atoms, 192 k-points) to 11 min (24 atoms, 135 k-points) on 16 vCPUs, summing to 13 min.", "Our DFT code, r²SCAN single point (24 atoms, 150 k-points, spin-polarised, light settings): 7.5 min on 32 vCPUs (AMD EPYC).", "Our DFT code, r²SCAN single point, with its SCF unconverged (24 atoms, 150 k-points, spin-polarised, light settings): 10 min on 16 vCPUs (AMD EPYC).", "Our DFT code, r²SCAN single point with band energies (24 atoms, 240 k-points, bands at 198 k-points, spin-polarised): 4.5 min on 16 vCPUs (AMD EPYC).", "Our DFT code, r²SCAN single point with density of states (24 atoms, 48 k-points, 384-point k-mesh for the density of states, spin-polarised): 76 s on 16 vCPUs (AMD EPYC).", "Our DFT code, r²SCAN+SOC single point with density of states (24 atoms, 48 k-points, 384-point k-mesh for the density of states): 6.6 min on 16 vCPUs (Intel Xeon).", "Together these used 26 vCPU-hours."]}}